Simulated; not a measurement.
{"formula": "ZnS", "space_group": "F-43m", "property": "the electronic and static permittivities, Born charges and optical vibrations at Γ", "method": {"name": "the dielectric response, starting from the crystal as relaxed in PBE0", "program": "our DFT code", "run_in": "PBE0", "by_quantity": ["birefringence: PBE0, of the electrons alone, at long wavelengths; in size", "refractive index: PBE0, of the electrons alone, at long wavelengths"], "in_general": "Perturbation theory gives the electronic permittivity and, except in most magnets, the Born charges. Where it can't take the ground state's functional, another stands in. Harmonic vibrations give the ions' part. Against measurements, r²SCAN's electronic permittivity was typically 5% off (HSE06's 2%), at worst 31% high or 66% low, and the top frequency 3%. Across 120 crystals, r²SCAN's static permittivity was typically 4% off below 20, and 21% above. Our DFT code gives the electrons' response and force constants. A repeat uses VASP. Our own scripts take slopes where runs give only forces or Berry phases, impose symmetry and sum rules, find the modes, and apply Gonze and Lee's formulas.", "caveats": ["Our DFT code calculated the response to a field and the vibrations at Γ by perturbation theory in PBE0, for the relaxed crystal. The field's k-mesh was a little too coarse. So the response is corrected by two thirds of the change that r²SCAN shows from that mesh to a converged one, since HSE06's electronic permittivity changed by about that share in our tests."]}, "structure": {"cell": {"a": 5.421}, "sites": [["Zn", "4a", 0, 0, 0], ["S", "4c", 0.25, 0.25, 0.25]], "relaxed_in": "PBE0", "starting_structure": "a measured one from the Crystallography Open Database"}, "values": {"electronic_permittivity": 5.11, "static_permittivity": 8.3, "refractive_index": 2.259, "birefringence": 0, "lowest_optical_vibration_at_Γ_in_cm⁻¹": 272, "highest_vibration_at_Γ_without_the_longitudinal_shift_in_cm⁻¹": 272, "highest_vibration_at_Γ_with_the_longitudinal_shift_in_cm⁻¹": 347}, "notes_on_the_results": {"notes": ["Our DFT code calculated the response to a field and the vibrations at Γ by perturbation theory in PBE0, for the relaxed crystal. The field's k-mesh was a little too coarse. So the response is corrected by two thirds of the change that r²SCAN shows from that mesh to a converged one, since HSE06's electronic permittivity changed by about that share in our tests. Uncorrected, its mean is 5.08.", "Electronic permittivity ε∞, with the ions held: 5.11. Well below the gap and above the vibrations, the mean gives a refractive index of 2.259.", "Born charges in e, as means over directions: Zn +2.03, S −2.03.", "Static permittivity, with the ions free and the cell held: 8.30. The ions' part comes from the vibration at 272 cm⁻¹, whose kinetic energy is 67% S and 33% Zn.", "Optical vibrations at Γ, without the longitudinal shift, in cm⁻¹: 272* (×3). Those marked * are infrared-active. With the field that a long polar wave brings, the highest frequency in any direction is 347 cm⁻¹."]}, "run_times": {"this_calculation": ["Our DFT code, PBE0 DFPT Γ-point phonons with their ground state (2 atoms, 7×7×7 k-mesh): 36 s on 16 vCPUs (Intel Xeon).", "Our DFT code, PBE0 single point (2 atoms, 5×5×5 k-mesh): 3 s on 16 vCPUs (Intel Xeon).", "Our DFT code, PBE0 DFPT permittivity and Born charges with their ground state, 2 runs (2 atoms): 17 s (5×5×5 k-mesh) and 40 s (432 k-points) on 16 vCPUs (Intel Xeon).", "Our DFT code, r²SCAN DFPT permittivity and Born charges with their ground state, 2 runs (2 atoms): 19 s (432 k-points) and 28 s (7×7×7 k-mesh, 8×8×8 k-mesh for the field's response in a reduced basis) on 4 vCPUs (Intel Xeon).", "Together these used 29 vCPU-minutes."]}}